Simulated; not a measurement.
{"formula": "MgSiO3", "space_group": "Cmcm", "property": "band gap's change with temperature", "method": {"name": "the non-adiabatic theory of Allen, Heine and Cardona, with r²SCAN's electrons and harmonic phonons from displaced atoms in a supercell, and a learned potential's thermal expansion", "program": "VASP 6.6.1, with our DFT code for the Born charges, the electronic permittivity and the expansion's effect on the gap; UPET 0.3.1 for the learned potentials; phonopy 4.13.0 to test the phonons; and our own scripts for the force constants, the longest polar waves, Fröhlich's estimate and the expansion", "known_error": "In our tests on tetrahedral group IV, III–V and II–VI semiconductors, 12 slopes near 300 K were typically 12% off measurement, mostly too gentle, and 15 zero-point shifts 40% off (most against the values in Miglio et al., arXiv:2011.12765), mostly too large in size, but other crystals may err far more: in LiH the method missed nearly all of the gap's measured fall from 0 to 300 K."}, "notes": ["Each shift, and each change of the cell, is from the static crystal, whose atoms are at rest. A band edge's shift is positive upward in energy. The edges' wave vectors are the ground state's, and a real or warm crystal may order its valleys otherwise. Excitons, spin–orbit coupling and the phonons' anharmonicity are left out.", "The thermal expansion is by the quasi-harmonic approximation to first order, in the learned potential PET-OMAD, on a structure that the potential relaxed and DFT didn't. Its strains are put on the cell that is given, and DFT gives their effect on the gap.", "Such potentials' expansions are typically 10 to 20% off measurement, and sometimes far more, and they often err on which axis expands more.", "The phonons were calculated in one supercell, of 80 atoms and with one wave vector for its electrons, and interpolated to a mesh of 28×28×12, with a correction for longer polar waves.", "A broadening of the levels by 20 meV leaves the polar phonons' part of the slope unsure by about 20%, and usually too steep.", "Fröhlich's binding, αħω, is what the field of the polar phonons alone would give a carrier at its band edge, and is only for comparison. Its mass is the square of the mean of √m over directions and over the edge's bands, a polar phonon's energy from the edge.", "The gap at 300 K is the ground state's gap plus the shift, so it has that gap's error.", "The remaining notes are on the crystal's structure and ground state.", "The gap in r²SCAN is typically 20 to 30% too narrow, by our tests."], "caution": "Some of these results are doubtful; see the notes after them.", "values": {"slope_at_300_K_meV_per_K": -1.05, "zero_point_shift_meV": -928, "shift_at_300_K_meV": -1078, "change_from_0_to_300_K_meV": -150, "band_gap_at_300_K_in_r²SCAN_eV": 4.94, "by_vibrations_at_a_fixed_lattice": {"slope_at_300_K_meV_per_K": -0.67, "zero_point_shift_meV": -780, "shift_at_300_K_meV": -871}, "by_thermal_expansion": {"slope_at_300_K_meV_per_K": -0.37, "zero_point_shift_meV": -148, "shift_at_300_K_meV": -207}, "valence_edge_at_a_fixed_lattice": {"at": "Γ", "slope_at_300_K_meV_per_K": 0.37, "zero_point_shift_meV": 490, "shift_at_300_K_meV": 540}, "conduction_edge_at_a_fixed_lattice": {"at": "Γ", "slope_at_300_K_meV_per_K": -0.3, "zero_point_shift_meV": -290, "shift_at_300_K_meV": -331}, "frohlich_coupling": {"hole": 4.8, "electron": 1.8}, "frohlich_binding_meV": {"hole": 466, "electron": 179}, "frohlich_mass_m_e": {"hole": 2.8, "electron": 0.4}, "mean_electronic_permittivity": 3.2, "mean_static_permittivity": 14.1, "mean_polar_phonon_meV": 97, "mean_phonon_meV": 61, "rms_displacement_along_one_axis_pm": {"O": {"0 K": 4.7, "300 K": 5.8}, "Mg": {"0 K": 5.3, "300 K": 8.0}, "Si": {"0 K": 3.8, "300 K": 5.1}}, "volume_change_in_a_learned_potential_percent": {"0 K": 1.12, "300 K": 1.56}, "axes_change_at_300_K_in_a_learned_potential_percent": {"a": 0.45, "b": 0.57, "c": 0.53}}, "measured": ["Measured on MgSiO3 (enstatite, Pbca): band gap 8.8 eV (300 K, normal-incidence specular reflectance).", "Measured on MgSiO3 (Pbca): electronic permittivity 2.76 (along a, 60 K, polarised infrared reflectance).", "Measured on MgSiO3 (Pbca): electronic permittivity 2.66 (along c, 60 K, polarised infrared reflectance).", "Measured on MgSiO3 (enstatite, Pbca): static permittivity 8 (typical rounded value, at MHz to GHz).", "Measured on MgSiO3 (phase not stated): static permittivity 6 (ceramic, at 1 MHz)."], "structure": {"cell": {"a": 2.685, "b": 9.093, "c": 6.656}, "sites": [["Mg", "4c", 0, 0.2601, 0.25], ["Si", "4a", 0, 0, 0], ["O", "4c", 0, 0.9272, 0.25], ["O", "8f", 0, 0.3739, 0.5557]], "relaxed_in": "r²SCAN", "starting_structure": "a calculated one from the Materials Project"}, "ground_state": {"method": "r²SCAN", "program": "our DFT code", "energy_above_hull_meV_per_atom": 246, "band_gap_eV": 6.02, "magnetic_order": "none"}, "notes_on_the_results": {"notes": ["A second learned potential, PET-MAD, gives its own expansion, likewise of a structure that it relaxed, which moves the gap by −147 meV at 0 K and −204 meV at 300 K, with a slope of −0.361 meV/K.", "Halving that mesh moves the shifts at 0 and 300 K by 24 and 23 meV, and the slope by 0.00 meV/K.", "Another valley lies close to the valence edge, and may shift differently.", "In VASP's runs for the vibrations, the gap between the wave vectors of the ground state's edges is 5.99 eV before any shift.", "The remaining notes are on the crystal's structure and ground state.", "The crystal lies 246 meV per atom above another structure of this formula, a measured one (COD 1548551) in space group P2_1/c."]}, "run_times": {"this_property": ["Our DFT code, r²SCAN single point, 8 runs (10 atoms): from 5 s (120 k-points) to 8 s (450 k-points) on 4 vCPUs (AMD EPYC), summing to 56 s.", "Our DFT code, r²SCAN DFPT permittivity and Born charges with their ground state (10 atoms, 120 k-points, further k-points of its own for the field's response): 8 s on 4 vCPUs (AMD EPYC 9R45).", "The learned potential PET-OMAD, relaxation, and quasi-harmonic phonons in supercells (10-atom unit cell): 3.6 min on 4 vCPUs (AMD EPYC).", "Our DFT code, r²SCAN single point with band energies, 10 runs (10 atoms, 120 k-points): from 6 s to 9 s (both of those: bands at 82 k-points) on 4 vCPUs (AMD EPYC), summing to 71 s.", "The learned potential PET-MAD, relaxation, and quasi-harmonic phonons in supercells (10-atom unit cell): 5.8 min on 4 vCPUs (AMD EPYC)."]}}